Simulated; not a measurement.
{"material": "amorphous SiO₂/largely crystalline HfO₂ with an oxide layer of 50% B and 50% Sc", "family": "dipole layers between amorphous silica and largely crystalline hafnia", "design": {"dopant": "B", "codopant": "Sc", "share": 50}, "added_cations_1e14_per_cm2": {"B": 3.63, "Sc": 3.63}, "method": "Learned potentials made this structure. NEP89 quenched the two films, and PET-MAD relaxed them, and then, with every mass set to 25 u, melted the middle of the stack at 5000 K, held it at 3200 K for 4.5 ps, cooled it to 1400 K in 9 ps and then to 100 K, and relaxed it. r²SCAN at 500 eV (PAW, Γ point, dipole correction) then relaxed it for up to 12 steps, towards 0.12 eV/Å. Atoms tagged 0 stayed where the potentials put them, and those tagged 2 moved as one body. The undoped stacks' and crystalline oxides' values were calculated beforehand in the DFT code, with the same PAW files. A threshold shift is the vacuum step of a blank, which is the same stack with a layer of HfO₂, less this stack's.", "check_against_measurements": "This method missed its check: for six elements, differences between mean shifts were 0.32 V off, where 0.25 was allowed and predicting no change gives 0.44. That supports a large change's direction, and not its size. The other quantities are unchecked. No measured shift was compared for B. Measured with Sc alone, in other stacks: −0.05 V for a whole film of its oxide, with fixed charge taken out (Adachi et al., ECS Transactions 11(4), 157, 2007).", "limits": "There is no silicon channel, gate metal or fixed charge, and the layer was put at the interface by hand. The potentials have no explicit long-range electrostatics. PET-MAD's energies favour large dipoles more than r²SCAN's do, so it probably exaggerates differences between layers. The slab's free faces can set its gap. The melt's height is fixed by an assumed volume for each oxide, which the added thickness mostly repeats.", "note": "This is one small glass. Its step scatters from glass to glass by 0.6 to 1.2 V, depending on the layer, so only the mean of many is a prediction. A state's shares are as the DFT code divides it among the atoms, and another division would give other shares.", "zero_of_the_shifts": "The blank only adds HfO₂ to HfO₂, which should shift nothing, yet its vacuum step lies 0.26 ± 0.05 V from that of the stack with no layer, for an unknown cause. So the zero of these shifts is unsure by about that much, and those from the blank were mostly more negative than the measured ones. This layer's mean shift is negative from the blank and positive from the stack with no layer, so the calculation doesn't show which way it moves a threshold.", "threshold_shift_of_all_cells_V": {"mean": -0.208, "standard_error": 0.075, "cells": 126, "mean_from_the_stack_with_no_layer": 0.061}, "r2SCAN": {"vacuum_step_hafnia_less_silica_eV": -1.308, "slab_gap_eV": 4.268, "highest_filled_state_shares": {"O": 0.96, "Si": 0.0, "Hf": 0.04, "B": 0.0, "Sc": 0.0}, "lowest_empty_state_shares": {"O": 0.4, "Si": 0.0, "Hf": 0.56, "B": 0.01, "Sc": 0.04}, "threshold_shift_V": -0.692, "largest_force_left_eV_per_angstrom": 0.109, "dopants": {"B": {"effective_coordination_number": 3.2, "oxygen_bond_angstrom": 1.398, "share_of_its_oxygens_on_Si": 0.38, "share_of_its_oxygens_on_Hf": 0.62}, "Sc": {"effective_coordination_number": 4.48, "oxygen_bond_angstrom": 2.063, "share_of_its_oxygens_on_Si": 0.36, "share_of_its_oxygens_on_Hf": 0.57}}, "Si_O_Si_bridges": 43, "oxygens_on_one_Si": 10, "O_O_bonds": 0}, "HSE06_on_that_structure": {"vacuum_step_hafnia_less_silica_eV": -1.418, "slab_gap_eV": 5.387}, "structure_from_the_learned_potentials": {"cell_angstrom": [10.5, 10.5, 29.0], "elements": "O O O O Si O O Si O O O Si O O Si O O Si O O O O O O O O O O Si O Si O Si O O Si O Si O O O O Si O Si O O Si O O Si Si Si O O Si O O O O O Si Si O Si Si O Si Si Si O O O O O O O O O O O Hf Hf O Hf Hf O O O O O O O O O O O O O Hf O Hf O Hf O O O Hf O O O O Hf O O O O O Hf O Hf O Hf Hf Hf Hf Hf Hf Hf Hf O O O Hf Hf O O Hf O O O Hf O Hf O O O O O O B Sc B B O B O O Sc O O O Sc Sc", "tags": "10111101010011110011001101001001100010001001010101010111000000010100100111211111222121211122212122222212121112221111221211211111212212222222111211111111111111111111", "positions_angstrom": [[1.042, 1.631, 10.278], [8.316, 8.392, 5.591], [4.363, 5.576, 12.771], [1.953, 0.869, 12.72], [2.103, 3.886, 15.261], [8.943, 4.888, 12.302], [6.318, 6.711, 5.413], [4.508, 3.649, 10.573], [1.421, 1.264, 5.666], [6.354, 0.618, 10.421], [6.534, 1.057, 6.092], [5.37, 5.598, 6.104], [3.929, 10.006, 10.317], [4.222, 4.936, 9.635], [8.899, 9.343, 11.614], [10.331, 2.494, 12.353], [9.181, 1.003, 5.733], [1.27, 0.757, 8.964], [7.777, 10.236, 12.374], [7.886, 2.334, 11.755], [0.269, 9.429, 5.867], [5.67, 9.144, 5.899], [9.085, 7.808, 12.22], [3.313, 7.512, 9.223], [2.613, 5.385, 7.708], [6.891, 6.429, 11.828], [7.86, 4.992, 8.269], [8.038, 2.604, 7.449], [5.942, 5.267, 12.446], [3.978, 0.631, 5.867], [2.709, 4.539, 6.323], [9.074, 6.255, 10.124], [2.762, 8.828, 10.113], [3.137, 3.019, 6.62], [5.168, 0.045, 8.165], [8.206, 8.943, 8.492], [1.507, 9.675, 9.452], [0.126, 0.5, 6.25], [1.202, 4.577, 5.731], [2.591, 0.856, 8.037], [4.949, 1.079, 15.713], [9.595, 8.329, 7.913], [6.825, 8.054, 6.174], [6.554, 5.057, 13.986], [2.78, 1.459, 6.536], [4.464, 2.209, 9.82], [8.992, 4.563, 5.929], [8.53, 6.362, 11.648], [10.44, 6.802, 5.939], [5.648, 1.401, 12.835], [10.389, 5.257, 6.412], [0.65, 1.194, 11.81], [3.793, 6.082, 8.548], [10.293, 10.248, 11.808], [9.436, 3.666, 10.085], [6.9, 1.042, 11.894], [3.939, 5.173, 5.436], [8.042, 10.459, 7.926], [7.034, 8.044, 7.803], [0.086, 0.824, 7.862], [4.993, 6.322, 7.505], [9.786, 8.22, 6.298], [7.77, 4.099, 6.919], [8.39, 9.077, 10.089], [9.235, 4.966, 9.138], [4.929, 0.606, 9.664], [6.305, 4.276, 6.261], [5.329, 0.082, 6.542], [9.119, 3.367, 11.665], [7.97, 1.132, 6.814], [10.423, 5.112, 8.046], [2.313, 8.336, 11.572], [1.63, 8.313, 17.833], [9.49, 3.48, 19.869], [5.674, 7.008, 23.533], [4.919, 5.866, 17.517], [7.198, 5.975, 19.364], [1.637, 0.363, 19.226], [9.656, 10.447, 19.945], [0.609, 3.286, 15.277], [8.437, 1.756, 21.771], [1.717, 8.753, 23.16], [4.303, 0.004, 22.06], [6.526, 8.519, 15.76], [9.55, 3.506, 22.06], [8.364, 4.457, 18.419], [5.715, 5.251, 21.577], [8.304, 2.788, 17.262], [0.935, 9.298, 14.915], [7.143, 8.211, 18.487], [8.116, 7.002, 23.586], [2.864, 0.004, 23.584], [3.188, 5.254, 21.772], [2.849, 0.347, 16.496], [0.423, 7.006, 23.532], [2.36, 5.112, 16.279], [5.674, 3.504, 23.535], [0.466, 8.752, 21.574], [2.865, 3.504, 23.587], [1.716, 5.254, 23.159], [8.116, 0.003, 23.584], [6.969, 8.753, 23.161], [4.085, 2.108, 17.649], [1.717, 1.752, 23.16], [7.65, 6.246, 17.117], [0.465, 5.254, 21.573], [4.295, 8.635, 17.721], [5.346, 8.894, 19.33], [4.679, 7.116, 19.966], [3.187, 1.755, 21.771], [8.439, 8.753, 21.77], [8.436, 5.255, 21.77], [1.051, 9.97, 16.692], [0.106, 1.304, 17.245], [1.568, 3.045, 19.338], [10.176, 6.966, 19.87], [8.115, 3.505, 23.587], [5.715, 1.746, 21.578], [3.061, 6.762, 17.223], [0.464, 1.745, 21.576], [5.142, 5.156, 19.4], [4.146, 3.497, 19.993], [6.967, 1.752, 23.162], [0.279, 8.767, 19.377], [7.891, 9.6, 16.808], [0.858, 5.048, 19.45], [3.199, 1.735, 19.445], [6.178, 2.214, 17.212], [4.302, 3.505, 22.064], [0.038, 1.646, 19.253], [2.865, 7.004, 23.585], [5.715, 8.752, 21.577], [4.37, 0.084, 19.921], [9.553, 0.005, 22.058], [6.968, 5.254, 23.162], [3.187, 8.754, 21.77], [0.424, 3.506, 23.529], [4.302, 7.006, 22.061], [5.675, 0.005, 23.533], [0.424, 0.004, 23.532], [10.178, 5.034, 17.9], [9.456, 2.259, 15.705], [6.696, 0.318, 17.807], [9.553, 7.005, 22.058], [2.579, 5.813, 18.965], [5.895, 4.032, 11.382], [8.619, 0.448, 15.562], [8.138, 3.282, 14.546], [9.73, 9.172, 17.624], [6.377, 3.639, 18.637], [3.67, 1.512, 16.35], [4.594, 9.344, 15.792], [3.392, 4.576, 12.789], [7.338, 6.861, 18.309], [2.483, 4.452, 13.768], [6.98, 3.918, 14.758], [6.141, 3.674, 15.791], [3.4, 3.597, 11.801], [5.898, 6.487, 15.818], [3.122, 2.54, 15.39], [4.119, 7.332, 15.506], [3.766, 9.831, 13.985], [1.997, 9.348, 13.218], [3.952, 1.259, 13.732]]}, "structure_after_r2SCAN": {"cell_angstrom": [10.5, 10.5, 29.0], "elements": "O O O O Si O O Si O O O Si O O Si O O Si O O O O O O O O O O Si O Si O Si O O Si O Si O O O O Si O Si O O Si O O Si Si Si O O Si O O O O O Si Si O Si Si O Si Si Si O O O O O O O O O O O Hf Hf O Hf Hf O O O O O O O O O O O O O Hf O Hf O Hf O O O Hf O O O O Hf O O O O O Hf O Hf O Hf Hf Hf Hf Hf Hf Hf Hf O O O Hf Hf O O Hf O O O Hf O Hf O O O O O O B Sc B B O B O O Sc O O O Sc Sc", "tags": "10111101010011110011001101001001100010001001010101010111000000010100100111211111222121211122212122222212121112221111221211211111212212222222111211111111111111111111", "positions_angstrom": [[1.021, 1.606, 10.284], [8.316, 8.392, 5.591], [4.301, 5.489, 12.684], [1.874, 0.793, 12.702], [1.957, 3.734, 15.087], [8.881, 4.856, 12.283], [6.318, 6.711, 5.413], [4.495, 3.604, 10.504], [1.421, 1.264, 5.666], [6.31, 0.55, 10.414], [6.534, 1.057, 6.092], [5.37, 5.598, 6.104], [3.87, 10.007, 10.307], [4.2, 4.928, 9.626], [8.834, 9.311, 11.614], [10.267, 2.45, 12.34], [9.181, 1.003, 5.733], [1.27, 0.757, 8.964], [7.719, 10.208, 12.376], [7.86, 2.282, 11.638], [0.269, 9.429, 5.867], [5.67, 9.144, 5.899], [9.014, 7.782, 12.228], [3.323, 7.52, 9.185], [2.613, 5.385, 7.708], [6.837, 6.397, 11.764], [7.86, 4.992, 8.269], [8.038, 2.604, 7.449], [5.887, 5.22, 12.35], [3.978, 0.631, 5.867], [2.709, 4.539, 6.323], [9.069, 6.25, 10.126], [2.729, 8.808, 10.068], [3.137, 3.019, 6.62], [5.168, 0.045, 8.165], [8.206, 8.943, 8.492], [1.483, 9.663, 9.411], [0.126, 0.5, 6.25], [1.202, 4.577, 5.731], [2.591, 0.856, 8.037], [4.8, 0.927, 15.549], [9.595, 8.329, 7.913], [6.825, 8.054, 6.174], [6.493, 4.958, 13.871], [2.78, 1.459, 6.536], [4.461, 2.184, 9.736], [8.992, 4.563, 5.929], [8.483, 6.336, 11.631], [10.44, 6.802, 5.939], [5.62, 1.416, 12.79], [10.389, 5.257, 6.412], [0.588, 1.156, 11.796], [3.793, 6.082, 8.548], [10.225, 10.219, 11.774], [9.445, 3.663, 10.073], [6.864, 1.016, 11.864], [3.939, 5.173, 5.436], [8.042, 10.459, 7.926], [7.034, 8.044, 7.803], [0.086, 0.824, 7.862], [4.993, 6.322, 7.505], [9.786, 8.22, 6.298], [7.77, 4.099, 6.919], [8.348, 9.049, 10.089], [9.235, 4.966, 9.138], [4.898, 0.579, 9.652], [6.305, 4.276, 6.261], [5.329, 0.082, 6.542], [9.076, 3.337, 11.635], [7.97, 1.132, 6.814], [10.423, 5.112, 8.046], [2.246, 8.257, 11.487], [1.461, 8.114, 17.686], [9.267, 3.252, 19.67], [5.437, 6.758, 23.334], [4.738, 5.683, 17.335], [6.996, 5.787, 19.176], [1.429, 0.138, 18.999], [9.443, 10.208, 19.748], [0.477, 3.098, 15.097], [8.2, 1.507, 21.571], [1.48, 8.504, 22.96], [4.066, -0.245, 21.861], [6.368, 8.327, 15.566], [9.314, 3.257, 21.861], [8.175, 4.264, 18.221], [5.478, 5.001, 21.378], [8.122, 2.619, 17.036], [0.861, 9.087, 14.818], [6.958, 8.026, 18.291], [7.879, 6.753, 23.386], [2.627, -0.246, 23.384], [2.951, 5.005, 21.572], [2.677, 0.218, 16.303], [0.186, 6.756, 23.332], [2.182, 4.947, 16.118], [5.437, 3.254, 23.336], [0.23, 8.503, 21.375], [2.628, 3.254, 23.388], [1.479, 5.004, 22.96], [7.879, -0.246, 23.384], [6.732, 8.503, 22.961], [3.923, 1.939, 17.477], [1.48, 1.502, 22.96], [7.477, 6.062, 16.937], [0.228, 5.005, 21.374], [4.128, 8.453, 17.534], [5.151, 8.651, 19.159], [4.441, 6.886, 19.762], [2.95, 1.506, 21.572], [8.202, 8.504, 21.571], [8.199, 5.005, 21.57], [0.915, 9.799, 16.577], [-0.093, 1.122, 17.084], [1.363, 2.813, 19.181], [9.945, 6.72, 19.668], [7.878, 3.256, 23.388], [5.478, 1.496, 21.378], [2.89, 6.588, 17.063], [0.227, 1.496, 21.376], [4.944, 4.926, 19.213], [3.945, 3.262, 19.797], [6.73, 1.503, 22.962], [0.059, 8.518, 19.181], [7.76, 9.41, 16.58], [0.66, 4.803, 19.254], [3.006, 1.508, 19.242], [6.016, 2.04, 17.01], [4.065, 3.256, 21.864], [-0.174, 1.422, 19.096], [2.628, 6.754, 23.386], [5.478, 8.502, 21.378], [4.151, -0.162, 19.72], [9.316, -0.245, 21.859], [6.731, 5.004, 22.962], [2.95, 8.504, 21.571], [0.187, 3.256, 23.33], [4.066, 6.756, 21.861], [5.438, -0.244, 23.334], [0.187, -0.245, 23.332], [9.997, 4.794, 17.696], [9.32, 2.059, 15.521], [6.59, 0.159, 17.545], [9.316, 6.755, 21.859], [2.369, 5.58, 18.768], [5.885, 3.985, 11.295], [8.546, 0.228, 15.322], [7.989, 3.1, 14.375], [9.56, 8.967, 17.428], [6.187, 3.441, 18.448], [3.516, 1.365, 16.181], [4.464, 9.165, 15.611], [3.33, 4.483, 12.694], [7.156, 6.676, 18.126], [2.373, 4.368, 13.628], [6.855, 3.768, 14.601], [5.982, 3.533, 15.605], [3.388, 3.493, 11.724], [5.728, 6.302, 15.652], [3.005, 2.419, 15.216], [3.946, 7.167, 15.334], [3.704, 9.713, 13.809], [1.912, 9.237, 13.138], [3.876, 1.157, 13.598]]}, "run_times": ["melt and quench of 2 cells with the learned potential PET-MAD, 64 runs (164 atoms): 2,344 to 6,112 s each on 4 vCPUs (AMD EPYC, Intel Xeon).", "r²SCAN relaxation, 128 runs (164 atoms): 100 to 1,274 s each on 16 vCPUs (AMD EPYC, Intel Xeon).", "HSE06 single point, 4 runs (164 atoms): 484 to 896 s each on 16 vCPUs (AMD EPYC, Intel Xeon)."]}